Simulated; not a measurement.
{"formula": "Rh2MnGe", "space_group": "Fm-3m", "property": "Bader charges", "method": {"name": "r²SCAN, with Bader's analysis of the density", "program": "our DFT code", "known_error": "In our tests on over 100 crystals, our DFT code's and VASP's mean charges of an element differed by 0.01 e in the median, and by about 0.3 e at most, in perchlorates, where our DFT code's match a calculation with all the electrons."}, "notes": ["A Bader charge is not an oxidation state: in a salt it's usually smaller, and in an alloy it also counts how the atoms share the space.", "Our own script averages the atoms' charges, and gives any maximum of the density on a bond between two like atoms of a non-metal or metalloid to those atoms.", "Electrons between the atoms, as in an electride, count as an atom's unless the density has a maximum there.", "The remaining notes are on the crystal's structure and ground state.", "r²SCAN can give a metal moments that are too large, or that the real one lacks, and can choose the wrong order."], "structure": {"cell": {"a": 6.036}, "sites": [["Rh", "8c", 0.25, 0.25, 0.25], ["Mn", "4a", 0, 0, 0], ["Ge", "4b", 0.5, 0.5, 0.5]], "relaxed_in": "r²SCAN", "starting_structure": "a calculated one from the Alexandria database"}, "values": {"mean_charges_e": {"Rh": -0.6, "Mn": 0.88, "Ge": 0.32}, "mean_basin_volumes_Å3": {"Rh": 16.1, "Mn": 9.8, "Ge": 12.9}}, "ground_state": {"method": "r²SCAN", "program": "our DFT code", "energy_above_hull_meV_per_atom": 0, "magnetic_order": "ferromagnetic"}, "notes_on_the_results": {"notes": ["The remaining notes are on the crystal's structure and ground state.", "The crystal's relaxation began in space group I4/mmm with 4 atoms in the primitive cell, and ended within 0.03 Å of the higher symmetry of space group Fm-3m."]}, "run_times": {"this_property": ["Our DFT code, r²SCAN single point with Bader charges (4 atoms, 16×16×16 k-mesh, spin-polarised): 40 s on 4 vCPUs (AMD EPYC)."]}}